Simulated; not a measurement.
{"formula": "Rb3Y3NpSe8", "space_group": "R-3m", "property": "a calculation that gave no result", "of": {"calculation": "an absorption spectrum", "settings": {"gap": "HSE06", "wavelength": 589, "thickness": 500}}, "method": {"name": "an absorption spectrum, for the crystal as relaxed in r²SCAN+rVV10", "program": "dft"}, "notes": ["The remaining notes are on the crystal's structure and ground state.", "A partly filled 5f shell has several states in r²SCAN, and a calculation can end in one that is up to 0.1 eV per atom above the lowest, with another gap and another ranking of the magnetic orders.", "The ground state's moments on neptunium are the spins alone, without the orbital moments that spin–orbit coupling brings. The real moments on neptunium, and their order, may be quite different, or they may vanish.", "With moments on an open 5f shell, the gap in r²SCAN+rVV10 was typically one to two thirds of HSE06's in our tests, both without spin–orbit coupling, which may narrow them.", "With spin–orbit coupling a gap in r²SCAN+rVV10 is usually too narrow, so it needn't be nearer the real one than the gap without.", "r²SCAN+rVV10 can choose the wrong magnetic order, or give one to a crystal that really has none."], "caution": "The crystal's structure or ground state is in some doubt; see the notes after the results.", "structure": {"cell": {"a": 8.327, "c": 24.018}, "sites": [["Rb", "9d", 0.5, 0, 0.5], ["Y", "9e", 0.5, 0, 0], ["Np", "3a", 0, 0, 0], ["Se", "6c", 0, 0, 0.2679], ["Se", "18h", 0.1651, 0.8349, 0.0648]], "relaxed_in": "r²SCAN+rVV10", "starting_structure": "a calculated one from the Alexandria database"}, "ground_state": {"method": "r²SCAN+rVV10", "program": "dft", "energy_above_hull_meV_per_atom": 9, "magnetic_order": "antiferromagnetic"}, "notes_on_the_results": {"notes": ["The electrons settled in another state when the spectrum was calculated.", "The remaining notes are on the crystal's structure and ground state.", "The ground state's band edges weren't searched for again with spin–orbit coupling, so its gap with that may be too wide."]}, "run_times": {"this_calculation": ["r²SCAN+rVV10 single point with independent-particle optics (30 atoms, 48 k-points, 220 empty bands, k·p interpolation between the k-points, spin-polarised): 2.5 h on 16 vCPUs (Intel Xeon)."]}}